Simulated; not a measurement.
{"formula": "SrMnGe", "space_group": "P4/nmm", "property": "band gap and magnetic moments under pressure", "method": {"name": "r²SCAN, from cells of slightly less and more volume with the shape and atoms relaxed, at 0 K", "program": "dft", "known_error": "In our tests of r²SCAN on nine mostly stiff crystals without moments, the gap's dE/d ln V was on average 1.0 eV from the measured one and its dE/dP 7 meV per GPa, though a soft crystal's error per GPa can be many times that, and those tests say nothing of a magnet's slopes."}, "notes": ["The remaining notes are on the crystal's structure and ground state.", "r²SCAN can choose the wrong magnetic order, or give one to a crystal that really has none."], "caution": "The crystal's structure or ground state is in some doubt; see the notes after the results.", "values": {"gap_slope_with_pressure_meV_per_GPa": -42.3, "gap_slope_with_log_volume_eV": 1.94, "least_direct_gap_slope_with_log_volume_eV": 1.85, "log_moment_slope_with_log_volume": 0.23, "hydrostatic_bulk_modulus_GPa": 46.0}, "structure": {"origin_choice": 2, "cell": {"a": 4.398, "c": 7.476}, "sites": [["Sr", "2c", 0.25, 0.25, 0.3294], ["Mn", "2a", 0.75, 0.25, 0], ["Ge", "2c", 0.25, 0.25, 0.7983]], "relaxed_in": "r²SCAN", "starting_structure": "a calculated one from the Materials Project"}, "ground_state": {"method": "r²SCAN", "program": "dft", "energy_above_hull_meV_per_atom": 0, "band_gap_eV": 0.11, "magnetic_order": "antiferromagnetic"}, "notes_on_the_results": {"notes": ["With 1% less and more volume (steps of 0.01 in ln V), and the shape and atoms relaxed, in the same magnetic order, the pressure changes by +0.47 and −0.45 GPa, which is a bulk modulus of 46.0 GPa. Each 1% of volume changes a by 0.26% and c by 0.48%.", "The r²SCAN gap changes by −19 meV when squeezed and by +19 meV when stretched, so dE/d ln V is 1.94 eV and dE/dP is −42.3 meV per GPa.", "The least direct gap changes by −19 meV when squeezed and by +19 meV when stretched, so its dE/d ln V is 1.85 eV and its dE/dP is −40.3 meV per GPa.", "The integral of the spin density's size, which is 1.54 μB per atom, changes by −0.23% when squeezed and by +0.22% when stretched, so d ln m/d ln V is 0.23.", "The remaining notes are on the crystal's structure and ground state.", "Calculated moments can open a gap as narrow as this crystal's in one that is really a metal, as r²SCAN's do in TaSe₂, though a real gap may also be wider."]}, "run_times": {"this_property": ["r²SCAN relaxation in a fixed cell, 5 runs (12 atoms, 144 k-points, spin-polarised): from 10 s (1 step) to 17 s (4 steps) on 16 vCPUs (AMD EPYC), summing to 69 s.", "r²SCAN single point with band energies, 3 runs (12 atoms, 144 k-points, spin-polarised): from 16 s (bands at 66 k-points) to 25 s (bands at 102 k-points) on 16 vCPUs (AMD EPYC), summing to 65 s.", "Together these used 36 vCPU-minutes."]}}